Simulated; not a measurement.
{"formula": "TiV5C3", "space_group": "C2/m", "property": "electron–phonon coupling and superconductivity", "method": {"name": "An attempt at harmonic phonons and their coupling to the electrons by linear response in PBEsol, without spin–orbit coupling", "program": "dft", "known_error": "In our tests on 33 superconductors, which were without spin–orbit coupling, it missed the measured transition temperatures by a factor of about two on average, and 19 values of λ that are inferred from experiment by a factor of 1.4."}, "notes": ["It's in PBEsol since the DFT code's linear response in r²SCAN, as we've set it up, could have outlasted the time that we give a run."], "structure": {"cell": {"a": 9.088, "b": 6.664, "c": 7.435, "beta": 115.01}, "sites": [["Ti", "4i", 0.1032, 0, 0.3051], ["V", "4g", 0, 0.2979, 0], ["V", "4i", 0.2347, 0, 0.0299], ["V", "4i", 0.4305, 0, 0.6346], ["V", "8j", 0.1633, 0.2024, 0.6719], ["C", "2a", 0, 0, 0], ["C", "2c", 0, 0, 0.5], ["C", "4i", 0.333, 0, 0.8337], ["C", "4i", 0.3403, 0, 0.3336]], "relaxed_in": "r²SCAN", "starting_structure": "a calculated one from the Alexandria database"}, "values": {"electron_phonon_coupling_lambda": null, "superconducting_temperature_K": null}, "ground_state": {"method": "r²SCAN", "program": "dft", "energy_above_hull_meV_per_atom": 66, "magnetic_order": "none"}, "notes_on_the_results": {"notes": ["No value is given. In PBEsol it has an imaginary harmonic phonon, of 8.0i meV at Γ. The crystal may distort, or be held by its atoms' own motion, or the functional may be wrong. In that phonon, V has 80% of the atoms' mean square displacement and Ti 20%. That displacement is 60% in the plane of a and c and 40% along b. Of the mean square motion between V and its nearest neighbours (C), nearly all is across the bonds. For the linear response, the crystal was first relaxed again in PBEsol, where its volume is 1.7% smaller."]}, "run_times": {"this_property": ["PBEsol single point (18 atoms, 48 k-points): 9 s on 4 vCPUs (Intel Xeon).", "PBEsol single point (18 atoms, 432 k-points): 21 s on 16 vCPUs (Intel Xeon).", "PBEsol relaxation (18 atoms, 192 k-points, 5 steps): 18 s on 16 vCPUs (Intel Xeon).", "PBEsol DFPT electron–phonon coupling with its ground state, Boltzmann resistivity and Eliashberg equations, stopped early after an imaginary phonon (18 atoms, 243 k-points, 9-point q-mesh): 9.4 min on 60 vCPUs (Intel Xeon).", "Together these used 9.6 vCPU-hours."]}}